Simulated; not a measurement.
{"step": "CH3CH(CH3)N* → CH3C(CH3)N* + H*", "face": "NiSi(111)", "about": "Part of a network of reactions for the thermal atomic layer deposition of NiSi on itself. The slab was cut from the crystal at rev-vdW-DF2's lattice (a = 5.156, b = 3.364, c = 5.600 Å), and is 8.2 Å thick, with its lowest 57% of atoms held and Ni and Si outermost. In rev-vdW-DF2 it had the lowest surface energy, by only 1 to 3%, of 39 endings of 9 low-index faces that aren't polar, each in its smallest cell, at chemical potentials midway between those of the film's equilibria with its two neighbouring solids. In rev-vdW-DF2's tests of this slab with Cl, CO and an adatom, a finer k-mesh than the energies' moved an energy of adsorption by up to 0.01 eV (0.8%), a wider cell (where the site was the same) by 0.009 eV (0.7%), and more held layers by 0.03 eV (2.3%), where the percentages are of those energies' mean size.", "method": "Plane-wave PAW DFT in our DFT code. rev-vdW-DF2 made the structures and vibrations, from starts that learned potentials proposed, and r²SCAN+rVV10, optB88-vdW and RPBE are single points on those structures. optB88-vdW is close kin to rev-vdW-DF2, so their agreement shows little, and RPBE has no dispersion, so it binds large fragments too weakly. A star marks what is adsorbed. Each fragment is alone in its cell on a clean face, where a film that grows is crowded and rough. Energies are electronic, with no zero-point energy unless they say so. The slab is Ni42Si48, with its lowest 51 atoms held, in a cell of 1.16 nm² by 25 Å, with a dipole correction. Its k-mesh is 2×2 shifted for structures and 3×3 shifted for energies, which are extrapolated from a Gaussian smearing of 0.2 eV. Each energy had a search for lower electronic states. rev-vdW-DF2's also tested for a magnet, and the other methods have spin only where it found one. Wavenumbers are with the slab held still, so by the reduced mass the stretch of a bond to one of its atoms is too low, by up to about half where that atom is much the lighter. Reactants and products are each at their lowest found, and apart, from runs that aren't among those timed here. Atoms count as bonded within 1.22 times the sum of their covalent radii plus 0.1 Å, and hollows of different stacking aren't told apart.", "search": "The learned potential PET-MAD began 18 scans and 40 guesses with the bonds half made, and refined the lowest, which it also tried at 24 other places. Another learned potential climbed from 32 copies of the lowest tops. DFT tried 1 of the lowest paths, and a lower one may exist. Moves between sites and conformers are taken to be faster than the step. One calculator jumped between all these structures, which is the likely cause of any warning on its trajectory's energy.", "known_errors": ["Against 15 barriers of small molecules on Ru, Rh, Ir and NiAl, derived from measurements (three are those of functionals that match molecular beams, one of them RPBE), the mean absolute error was 0.41 eV (46% of the mean size) in rev-vdW-DF2, 0.50 (55%) in r²SCAN+rVV10, 0.35 (39%) in optB88-vdW and 0.16 (18%) in RPBE. On average rev-vdW-DF2 put the 7 from the gas 0.56 eV (77%) too low, the 5 splittings on the surface 0.29 eV (31%) too low and the 3 recombinations 0.28 eV (22%) too high. In rev-vdW-DF2, 29 differences between them of over 0.2 eV (0.87 on average) were 58% off, and 86% had the right sign. So rev-vdW-DF2 missed our pass mark (0.2 eV and 25%, with differences under 50% off and 85% right in sign). RPBE met it. Trends between faces are barely tested. No measured case had a halogen, a precursor or a large ligand, or was on Mo or a silicide.", "A random 162 steps were searched again on PET-MAD alone, about three times as hard and from another seed. In rev-vdW-DF2 its top was over 0.1 eV lower (about 14% of a typical barrier) in 24, and that much higher in 11. Only 10 of the lower ones were converged saddles that lead to the products, and those were at most 0.5 eV lower.", "As a test of the program alone, VASP made r²SCAN+rVV10 single points on the same structures for 1099 steps of smaller fragments without spin. Its barriers differed from our DFT code's by a mean 0.004 eV (0.6% of their mean size), and by at most 0.03."], "outcome": "The top is a saddle that was converged on DFT's forces, with a negative curvature along its mode. DFT relaxations from its two sides gave the structures before and after it. Those could stop at 0.05 eV/Å, so either may be a shelf and no true minimum.", "top_above_the_reactants_eV": {"rev-vdW-DF2": 0.49, "r²SCAN+rVV10": 0.45, "optB88-vdW": 0.55, "RPBE": 0.56, "range": "0.11 eV, 21% of their mean size (0.10 eV without RPBE)"}, "reaction_energy_eV": {"rev-vdW-DF2": -0.09, "r²SCAN+rVV10": -0.19, "optB88-vdW": -0.07, "RPBE": 0.03, "range": "0.22 eV, of values near zero (0.12 eV without RPBE)", "signs": "too near zero to tell"}, "rates": {"about": "By transition-state theory, at kT/h over the highest in free energy of the top and the two sides, with no tunnelling, diffusion or count of equivalent paths. Where two fragments meet, a constant is per site, and is to be multiplied by both coverages. The adsorbate's atoms vibrate harmonically on a rigid slab, with imaginary modes and those under 50 cm⁻¹ raised to that, which understates the entropy of what is loosely bound.", "°C": [200, 300, 400], "forward": {"rev-vdW-DF2_zero_point_change_to_the_top_eV": -0.16, "rev-vdW-DF2_prefactor_over_the_top_at_300_°C_per_s": "2.8e+12", "log10_rate_constant_per_s": {"rev-vdW-DF2": [8.8, 9.5, 10.0], "r²SCAN+rVV10": [9.3, 9.9, 10.4], "optB88-vdW": [8.3, 9.0, 9.6], "RPBE": [8.1, 8.9, 9.5], "range": [1.2, 1.0, 0.9], "range_without_RPBE": [1.0, 0.9, 0.8]}}, "backward": {"rev-vdW-DF2_zero_point_change_to_the_top_eV": -0.03, "rev-vdW-DF2_prefactor_over_the_top_at_300_°C_per_s": "1.8e+13", "log10_rate_constant_per_s": {"rev-vdW-DF2": [7.3, 8.4, 9.2], "r²SCAN+rVV10": [6.7, 7.9, 8.7], "optB88-vdW": [6.9, 8.1, 8.9], "RPBE": [7.8, 8.8, 9.5], "range": [1.1, 0.9, 0.8], "range_without_RPBE": [0.6, 0.5, 0.5]}}}, "in_rev-vdW-DF2": {"apart": {"CH3CH(CH3)N*": "N to 2 Si", "CH3C(CH3)N*": "C to 1 Si; N to 2 Si", "H*": "H to 1 Si"}, "along_the_path": {"before": {"eV_against_the_top_on_the_structures_mesh": -0.42, "parting_C5–H6_Å": 1.11, "bonded": "N to 2 Si"}, "top": {"eV_against_the_top_on_the_structures_mesh": 0.0, "parting_C5–H6_Å": 1.5, "bonded": "H to 1 Si; N to 2 Si"}, "after": {"eV_against_the_top_on_the_structures_mesh": -0.49, "parting_C5–H6_Å": 3.06, "bonded": "H to 1 Si; N to 2 Si"}}, "at_the_top": {"bonds_to_the_slab_Å": {"H6–Si(s)": [1.66], "N11–Si(s)": [1.83, 1.85]}, "own_bonds_Å": {"C1–C5": 1.51, "C5–C7": 1.51, "C5–N11": 1.36}, "bader_charge_e": -1.47, "bader_charges_e": {"C1": 0.01, "C5": 0.46, "C7": 0.02, "N11": -1.74}, "work_function_eV": {"clean": 4.92, "with_it": 4.16}, "largest_move_of_a_slab_atom_Å": 0.16, "wavenumbers_cm-1": "694i 106 118 132 180 195 259 295 338 453 632 638 845 873 928 983 1035 1084 1214 1262 1344 1359 1396 1413 1416 1438 1451 2925 2928 2983 2992 3024 3027", "structure_Å": "C1 0.00 0.00 2.89; H2 0.67 -0.62 2.28; H3 0.60 0.58 3.60; H4 -0.67 -0.67 3.45; C5 -0.84 0.91 2.03; H6 0.26 1.74 1.41; C7 -1.57 2.01 2.77; H8 -2.05 2.72 2.08; H9 -0.88 2.55 3.43; H10 -2.36 1.56 3.39; N11 -1.45 0.36 0.94; Si(s) 0.97 2.05 -0.06; Si(s) -2.37 1.35 -0.29; Si(s) -0.56 -0.78 -0.23"}}, "run_times": ["a search for a fragment's poses with the learned potential PET-MAD (101 atoms): 574 s on 16 vCPUs (AMD EPYC).", "a search for a step's saddles with the learned potential PET-MAD (101 atoms): 1,610 s on 16 vCPUs (AMD EPYC).", "rev-vdW-DF2 search for a saddle and its ends in our DFT code, with the learned potential PET-MAD choosing the steps (101 atoms): 697 s on 16 vCPUs (AMD EPYC).", "rev-vdW-DF2 relaxation of a slab in our DFT code (90 atoms): 40 s on 16 vCPUs (AMD EPYC).", "rev-vdW-DF2 single point on a slab in our DFT code, with a search for lower electronic states, 3 runs (90 to 101 atoms): 27 to 326 s each on 16 vCPUs (AMD EPYC).", "r²SCAN+rVV10 single point on a slab in our DFT code, with a search for lower electronic states, 2 runs (90 to 101 atoms): 126 to 189 s each on 16 vCPUs (AMD EPYC).", "optB88-vdW single point on a slab in our DFT code, with a search for lower electronic states, 2 runs (90 to 101 atoms): 44 to 71 s each on 16 vCPUs (AMD EPYC).", "RPBE single point on a slab in our DFT code, with a search for lower electronic states, 2 runs (90 to 101 atoms): 29 to 71 s each on 16 vCPUs (AMD EPYC).", "searches for saddles and their ends with a learned potential, and not DFT (101 atoms): 28 s on one shared H100.", "rev-vdW-DF2 force constants of an adsorbate by finite differences in our DFT code, 2 runs (101 atoms): 664 to 932 s each on 16 vCPUs (AMD EPYC)."]}